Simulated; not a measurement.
{"formula": "VPt3", "space_group": "I4/mmm", "property": "relaxed structure and ground state", "method": {"name": "PBEsol", "program": "dft", "in_general": "The crystal is relaxed with density functional theory in a plane-wave PAW code, using PBEsol, a GGA functional, with spin. DFT starts from a learned potential's guess (PET-MAD or PET-OMat) where that lies near the starting structure, and from the starting structure too where the guess goes far. A few collinear magnetic orders are tried wherever a moment survives, and the relaxation keeps the starting symmetry unless such an order lowers it. All this is at 0 K, for perfectly ordered crystals, without zero-point energy, spin–orbit coupling, a Hubbard U or long-range dispersion forces."}, "structure": {"cell": {"a": 3.842, "c": 7.812}, "sites": [["V", "2a", 0, 0, 0], ["Pt", "2b", 0, 0, 0.5], ["Pt", "4d", 0, 0.5, 0.25]], "relaxed_in": "PBEsol", "starting_structure": "a measured one from the Crystallography Open Database", "before_relaxation": {"space_group": "I4/mmm", "cell": {"a": 3.861, "c": 7.824}, "sites": [["V", "2a", 0, 0, 0], ["Pt", "2b", 0, 0, 0.5], ["Pt", "4d", 0, 0.5, 0.25]]}}, "values": {"volume_Å3_per_atom": 14.42, "density_g_per_cm3": 18.32, "formation_energy_eV_per_atom": -0.474, "band_gap_eV": 0.0, "magnetic_order": "antiferromagnetic", "net_spin_moment_μB_per_formula_unit": 0.0, "largest_atomic_spin_moment_μB": 0.63}, "measured": ["Measured at an unlisted temperature: a = 3.861 Å and c = 7.824 Å (Dwight et al., Acta Crystallographica 14, 75, 1961; COD 2311011). The relaxed volume is 1.1% smaller."], "notes_on_the_results": {"notes": ["Relaxed VPt₃: space group I4/mmm, 4 atoms in the primitive cell, 14.42 Å³ per atom, 18.32 g/cm³", "Neighbours: V has 12 Pt (4 at 2.72 and 8 at 2.74 Å) [cuboctahedron]. Pt1 has 4 V at 2.72 Å and 8 Pt at 2.74 Å [cuboctahedron]. Pt2 has 8 Pt (4 at 2.72 and 4 at 2.74 Å) and 4 V at 2.74 Å [cuboctahedron]. The shortest V–V distance is 3.84 Å.", "Formation energy: −0.474 eV per atom, from bcc V (space group Im-3m) and fcc Pt (space group Fm-3m).", "Magnetism: antiferromagnetic, with no net moment. Spins are opposed in all of the V–V pairs at 3.84 Å and in half at 4.76 Å. The spins form alternating (110) layers, 2.7 Å apart. The moments within atomic spheres, whose radii are about 0.4 of each atom's shortest bond and so grow with it, are V ±0.63, Pt1 ±0.03 μB. DFT often gives a metal weak moments that the real one lacks, so these may not be real.", "This is the lowest state found from five collinear starts. On the structure relaxed from parallel spins, rougher runs with fewer k-points give the states these energies in meV per V, by the share of V–V pairs that are opposed: this order (all at 3.84 Å and half at 4.76 Å), −5.4; none at 3.84 Å and all at 4.76 Å (0.5 μB on V), −4.2; parallel (0.5 μB on V), 0; no moments, +3.1. With each relaxed and with the full k-points, this state lies 6.2 meV per V below parallel spins.", "Band gap (PBEsol): none, so it is a metal. The density of states at the Fermi level, averaged over about 0.1 eV, is 0.85 per eV per atom."]}, "run_times": {"this_calculation": ["The learned potential PET-OMat, first guess at the structure, which DFT may not use (4 atoms): 9 s on 4 vCPUs (Intel Xeon).", "PBEsol single point, 5 runs: from 3 s (4 atoms, 147 k-points, spin-polarised) to 10 s (8 atoms, 300 k-points, spin-polarised, light settings) on 4 vCPUs, summing to 31 s.", "PBEsol single point (8 atoms, 1,728 k-points, spin-polarised): 23 s on 16 vCPUs (Intel Xeon).", "PBEsol relaxation (4 atoms, 600 k-points, spin-polarised, 5 steps): 9 s on 4 vCPUs (Intel Xeon).", "PBEsol relaxation, 2 runs (spin-polarised, 4 steps): 12 s (4 atoms, 3,456 k-points) and 29 s (8 atoms, 1,728 k-points) on 16 vCPUs.", "PBEsol single point (8 atoms, 300 k-points, spin-polarised, light settings): 30 s on 4 vCPUs (Intel Xeon).", "PBEsol single point with band energies (8 atoms, 1,728 k-points, bands at 298 k-points, spin-polarised): 19 s on 16 vCPUs (AMD EPYC).", "Together these used 27 vCPU-minutes."]}}